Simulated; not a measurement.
{"formula": "Gd2O2ICl", "space_group": "P4mm", "property": "relaxed structure and formation energy", "method": {"name": "r²SCAN+rVV10", "program": "dft", "known_error": "On layered crystals in our tests, it missed measured formation enthalpies by 0.08 eV per atom and volumes by 1.9% on average. Its competing phases and elements may have used any of our builds. Put on one zero, their energies agreed within 0.13 meV per atom in nine of ten, but about one magnetic run in fifty ended in another state."}, "notes": ["A learned potential took the relaxation's first steps, and DFT finished it. No distortion of lower symmetry was looked for, except any that an order of spins or orbitals brings, so the crystal may be unstable against one.", "The values with spin–orbit coupling rest on a further run, with no atom moved and the spins started along c. All the others leave it out.", "The hull is built from a list of measured and predicted phases of these elements, in the same method. Most of those were relaxed by a learned potential and then loosely by DFT, which in a few left the potential's cell as it was.", "A label such as Gd1 counts that element's sites, in the structure's order.", "Our list of phases has no other structure of this formula, so none was compared.", "The gap in r²SCAN+rVV10 is typically 20 to 30% too narrow, by our tests.", "With spin–orbit coupling a gap in r²SCAN+rVV10 is usually too narrow, so it needn't be nearer the real one than the gap without.", "r²SCAN+rVV10 can choose the wrong magnetic order, or give one to a crystal that really has none."], "caution": "Some of these results are doubtful; see the notes after them.", "values": {"formation_energy_eV_per_atom": -3.205, "energy_above_hull_meV_per_atom": 25, "cohesive_energy_eV_per_atom": 6.05, "band_gap_eV": 3.48, "gap_is_direct": false, "least_direct_gap_eV": 3.61, "density_g_per_cm3": 6.79, "volume_Å3_per_atom": 20.75, "magnetic_order": "ferrimagnetic", "kind_of_order_is_decided_in_this_method": false, "net_moment_μB_per_formula_unit": 0.0, "formation_energy_with_spin_orbit_eV_per_atom": -3.2, "band_gap_with_spin_orbit_eV": 3.23, "dimensions_of_bonding": 2, "is_polar": true, "nearest_neighbours_Å": {"Gd–O": 2.26, "Gd–Cl": 3.07, "Gd–I": 3.36}, "neighbours": {"Gd1": "4 O at 2.28 Å, 4 Cl at 3.07 Å, 8 Gd (4 at 3.59 and 4 at 3.91 Å) and 1 I at 3.94 Å [1 more I at 4.19 Å]", "Gd2": "4 O at 2.26 Å and 4 I at 3.36 Å [GdO₄I₄ square antiprism]", "O": "4 Gd (2 at 2.26 and 2 at 2.28 Å)", "I": "5 Gd (4 at 3.36 and 1 at 3.94 Å)", "Cl": "4 Gd at 3.07 Å"}, "lowest_mixture_of_other_formulas": [{"formula": "GdOCl", "space_group": "P4/nmm", "share_of_atoms": 0.5, "formation_energy_eV_per_atom": -3.466, "structure_is_from": "the Materials Project"}, {"formula": "GdOI", "space_group": "P4/nmm", "share_of_atoms": 0.5, "formation_energy_eV_per_atom": -2.996, "structure_is_by_analogy": true}], "energy_above_that_mixture_meV_per_atom": 25}, "structure": {"cell": {"a": 3.913, "c": 8.128}, "sites": [["Gd", "1a", 0, 0, 0], ["Gd", "1b", 0.5, 0.5, 0.2821], ["O", "2c", 0.5, 0, 0.1441], ["I", "1a", 0, 0, 0.5158], ["Cl", "1b", 0.5, 0.5, 0.8352]], "relaxed_in": "r²SCAN+rVV10", "before_relaxation": {"source": "a calculated one, made by putting other elements into a structure from the Materials Project or the Crystallography Open Database and relaxing it with the learned potential PET-OMat", "space_group": "P4mm", "cell": {"a": 3.927, "c": 9.257}, "sites": [["Gd", "1a", 0, 0, 0], ["Gd", "1b", 0.5, 0.5, 0.2504], ["O", "2c", 0.5, 0, 0.1257], ["I", "1a", 0, 0, 0.4585], ["Cl", "1b", 0.5, 0.5, 0.842]]}}, "notes_on_the_results": {"notes": ["The crystal's relaxation moved far from the starting structure.", "Through its 4 O, 1 I and 4 Cl, Gd1 shares faces with 4 Gd, edges with 4 Gd, and corners with 8 Gd. Through its 4 O and 4 I, Gd2 shares faces with 4 Gd, edges with 4 Gd, and corners with 8 Gd.", "The strongest bonds, judged by their lengths, form layers, and the shortest contact between those is I–Cl at 3.79 Å.", "The formation energy is relative to ferromagnetic hcp Gd, O₂ molecules, solid I₂ and Cl₂ molecules.", "The magnetic order is undecided, since the lowest states are too close to rank with confidence. Its opposed Gd moments are equal, as in an antiferromagnet, and it counts as ferrimagnetic only because no symmetry relates their sites.", "The band gap is indirect, from R to Γ. Both edges of the gap belong to the spin of the negative moments. The least direct gap within one spin lies at Γ."]}, "run_times": {"relaxation_and_ground_state": ["r²SCAN+rVV10 single point, 14 runs (spin-polarised): from 6 s (6 atoms, 75 k-points, light settings) to 21 s (12 atoms, 64 k-points, light settings) on 4 vCPUs, summing to 2.9 min.", "r²SCAN+rVV10 single point (12 atoms, 64 k-points, spin-polarised, light settings): 11 s on 16 vCPUs (Intel Xeon).", "r²SCAN+rVV10 relaxation, 2 runs (6 atoms, spin-polarised): 11 s (64 k-points, 3 steps) and 22 s (72 k-points, 8 steps) on 4 vCPUs (AMD EPYC).", "r²SCAN+rVV10 relaxation, 4 runs (spin-polarised): from 7 s (6 atoms, 392 k-points, 2 steps) to 28 s (6 atoms, 294 k-points, 2 steps) on 16 vCPUs, summing to 66 s.", "r²SCAN+rVV10 single point with band energies (6 atoms, 392 k-points, bands at 70 k-points, spin-polarised): 14 s on 16 vCPUs (AMD EPYC).", "r²SCAN+rVV10 single point with band energies, 2 runs (6 atoms, spin-polarised): 8 s (75 k-points, bands at 12 k-points) and 21 s (392 k-points, bands at 15 k-points) on 4 vCPUs (AMD EPYC).", "r²SCAN+rVV10+SOC single point with band energies (6 atoms, 75 k-points, bands at 12 k-points): 13 s on 4 vCPUs (AMD EPYC).", "r²SCAN+rVV10+SOC single point with band energies (6 atoms, 75 k-points, with a search for the band edges over many further k-points): 10 s on 16 vCPUs (Intel Xeon).", "Together these used 43 vCPU-minutes."]}}